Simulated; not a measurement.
{"formula": "C10H9NO", "space_group": "P2_1", "property": "electric field gradients and quadrupole couplings", "method": {"name": "r²SCAN+rVV10", "program": "dft", "known_error": "In our tests on 74 crystals, 83 quadrupole couplings of various elements lay typically 10% from the measured ones, and within 25% four times in five, though small ones can be far off."}, "notes": ["The gradients are for atoms at rest. Vzz is the tensor's principal value of largest size. A coupling is the size of eQVzz/h, for the isotope's tabulated quadrupole moment Q (Stone, IAEA, INDC(NDS)-0833, 2021). A site's number counts its element's sites in the structure's order.", "Our tests had no ²H, and no ¹⁴N in a molecule. Where water or a CH₃, NH₃ or NH₄ group turns, a measured coupling is an average, and can be far smaller.", "The remaining notes are on the crystal's structure and ground state.", "In a crystal of molecules, the gap in r²SCAN+rVV10 was typically 35 to 45% narrower than by G₀W₀ in our tests."], "values": {"sites": {"C1": {"Vzz_1e21_V_per_m2": 3.04, "asymmetry": 0.09}, "C2": {"Vzz_1e21_V_per_m2": 3.33, "asymmetry": 0.09}, "C3": {"Vzz_1e21_V_per_m2": 3.6, "asymmetry": 0.05}, "C4": {"Vzz_1e21_V_per_m2": -4.04, "asymmetry": 0.03}, "C5": {"Vzz_1e21_V_per_m2": 1.21, "asymmetry": 0.18}, "C6": {"Vzz_1e21_V_per_m2": 2.27, "asymmetry": 0.46}, "C7": {"Vzz_1e21_V_per_m2": 2.03, "asymmetry": 0.53}, "C8": {"Vzz_1e21_V_per_m2": 3.15, "asymmetry": 0.04}, "C9": {"Vzz_1e21_V_per_m2": 5.0, "asymmetry": 0.14}, "C10": {"Vzz_1e21_V_per_m2": 3.54, "asymmetry": 0.09}, "H1": {"Vzz_1e21_V_per_m2": 2.9, "asymmetry": 0.05, "isotope": "2H", "quadrupole_coupling_size_MHz": 0.201, "highest_NQR_line_MHz": 0.153}, "H2": {"Vzz_1e21_V_per_m2": 2.67, "asymmetry": 0.06, "isotope": "2H", "quadrupole_coupling_size_MHz": 0.185, "highest_NQR_line_MHz": 0.141}, "H3": {"Vzz_1e21_V_per_m2": 2.84, "asymmetry": 0.06, "isotope": "2H", "quadrupole_coupling_size_MHz": 0.196, "highest_NQR_line_MHz": 0.15}, "H4": {"Vzz_1e21_V_per_m2": 2.9, "asymmetry": 0.04, "isotope": "2H", "quadrupole_coupling_size_MHz": 0.2, "highest_NQR_line_MHz": 0.152}, "H5": {"Vzz_1e21_V_per_m2": 2.65, "asymmetry": 0.04, "isotope": "2H", "quadrupole_coupling_size_MHz": 0.183, "highest_NQR_line_MHz": 0.139}, "H6": {"Vzz_1e21_V_per_m2": 2.6, "asymmetry": 0.06, "isotope": "2H", "quadrupole_coupling_size_MHz": 0.18, "highest_NQR_line_MHz": 0.137}, "H7": {"Vzz_1e21_V_per_m2": 2.87, "asymmetry": 0.04, "isotope": "2H", "quadrupole_coupling_size_MHz": 0.198, "highest_NQR_line_MHz": 0.151}, "H8": {"Vzz_1e21_V_per_m2": 2.84, "asymmetry": 0.03, "isotope": "2H", "quadrupole_coupling_size_MHz": 0.196, "highest_NQR_line_MHz": 0.148}, "H9": {"Vzz_1e21_V_per_m2": 2.67, "asymmetry": 0.01, "isotope": "2H", "quadrupole_coupling_size_MHz": 0.185, "highest_NQR_line_MHz": 0.139}, "O": {"Vzz_1e21_V_per_m2": -17.9, "asymmetry": 0.28, "isotope": "17O", "quadrupole_coupling_size_MHz": 11.1, "highest_NQR_line_MHz": 3.27}, "N": {"Vzz_1e21_V_per_m2": -7.76, "asymmetry": 0.04, "Vzz_axis": "towards a neighbouring C", "isotope": "14N", "quadrupole_coupling_size_MHz": 3.83, "highest_NQR_line_MHz": 2.92}}}, "structure": {"cell": {"a": 7.089, "b": 5.411, "c": 10.179, "beta": 99.35}, "sites": [["C", "2a", 0.146, 0.0155, 0.3722], ["C", "2a", 0.1756, 0.0151, 0.5104], ["C", "2a", 0.2084, 0.8177, 0.3033], ["C", "2a", 0.2221, 0.2042, 0.0208], ["C", "2a", 0.2492, 0.0319, 0.8022], ["C", "2a", 0.2705, 0.8171, 0.5809], ["C", "2a", 0.2973, 0, 0.9529], ["C", "2a", 0.3013, 0.619, 0.3728], ["C", "2a", 0.3074, 0.8097, 0.7288], ["C", "2a", 0.3336, 0.6194, 0.5108], ["H", "2a", 0.0753, 0.1702, 0.3174], ["H", "2a", 0.095, 0.059, 0.7731], ["H", "2a", 0.1244, 0.1696, 0.5624], ["H", "2a", 0.1831, 0.8155, 0.1956], ["H", "2a", 0.2361, 0.8273, 0.9828], ["H", "2a", 0.3167, 0.1987, 0.77], ["H", "2a", 0.3462, 0.4638, 0.3182], ["H", "2a", 0.4085, 0.4682, 0.5664], ["H", "2a", 0.4517, 0.9923, 0.9865], ["O", "2a", 0.3815, 0.6299, 0.789], ["N", "2a", 0.1621, 0.3699, 0.0725]], "relaxed_in": "r²SCAN+rVV10", "starting_structure": "a measured one from the Crystallography Open Database"}, "ground_state": {"method": "r²SCAN+rVV10", "program": "dft", "energy_above_hull_meV_per_atom": 208, "magnetic_order": "none"}, "notes_on_the_results": {"notes": ["Among the atoms of N, Vzz lies along 2 different directions.", "By Löwdin's projections, N's p orbital along the axis of Vzz holds 1.50 electrons, and the two across it 1.13 each on average. These counts move charge from anions to cations, so they compare only between sites with like neighbours, and to about 0.03 electron. In our tests such counts followed large changes of a gradient, but not always those of about 10%.", "The remaining notes are on the crystal's structure and ground state.", "Its volume ends 9% smaller than in the measured structure from which it began. The calculation leaves out thermal and zero-point expansion."]}, "run_times": {"this_property": ["r²SCAN+rVV10 single point with electric field gradients (42 atoms, 120 k-points): 16 s on 16 vCPUs (AMD EPYC).", "r²SCAN+rVV10 single point (42 atoms, 120 k-points): 30 s on 16 vCPUs (AMD EPYC).", "Together these used 12 vCPU-minutes."]}}